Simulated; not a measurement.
{"formula": "Ca4Sb2O", "space_group": "I4/mmm", "property": "vacancy", "of": {"defect": "Ca vacancy", "site": ["Ca", "4c", 0, 0.5, 0], "charge": 0}, "method": {"name": "r²SCAN+rVV10 supercell, relaxed in a fixed cell", "program": "dft", "known_error": "In 25 pure metals the vacancy's energy was 0.3 eV from the measured one on average and up to 1.1 eV off, and five vacancies other than O's in compounds with a gap were 0.2 to 1.1 eV too low; no alloy or metallic compound was checked, and of magnetic compounds only two oxides, whose O vacancies were 0.3 and 0.9 eV too high."}, "notes": ["It is in a supercell of 63 atoms that repeats every 12.8 Å.", "In the compound the chemical potential of Ca is at most its element's, and wherever it is lower, the vacancy costs less by as much.", "Only the neutral defect was calculated, though in a crystal with a gap a charged one may cost less.", "An element's sites are numbered in the order in which the structure lists them.", "The values leave out spin–orbit coupling.", "The remaining notes are on the crystal's structure and ground state.", "The gap in r²SCAN+rVV10 is typically 20 to 30% too narrow, by our tests.", "With spin–orbit coupling a gap in r²SCAN+rVV10 is usually too narrow, so it needn't be nearer the real one than the gap without."], "caution": "Some of these results are doubtful; see the notes after them.", "structure": {"cell": {"a": 4.668, "c": 16.212}, "sites": [["Ca", "4c", 0, 0.5, 0], ["Ca", "4e", 0, 0, 0.1651], ["Sb", "4e", 0, 0, 0.3607], ["O", "2a", 0, 0, 0]], "relaxed_in": "r²SCAN+rVV10", "starting_structure": "a measured one from the Crystallography Open Database"}, "values": {"formation_energy_with_its_atom_put_in_its_element_eV": 3.71, "the_same_with_no_atom_moved_eV": 4.82, "element_as": "fcc Ca (space group Fm-3m)", "change_of_net_moment_muB": 0.0}, "ground_state": {"method": "r²SCAN+rVV10", "program": "dft", "energy_above_hull_meV_per_atom": 0, "magnetic_order": "none"}, "notes_on_the_results": {"notes": ["Of the sites that DFT relaxed, the cheapest is Ca1. The energy with no atom moved is rough, since it adds the gain by relaxing as found on the relaxation's coarser k-points.", "Relaxing moves the nearest atoms: 2 O by 0.12 Å outwards.", "The crystal's gap in r²SCAN+rVV10 is 1.23 eV, and the vacancy leaves 2.0 holes in the valence band or near it. Electrons or holes crowd the band of so small a cell, and an estimate of that, 0.33 eV, has been taken off the energy. Even so, the vacancy's energy can lie 0.5 eV from a lone one's.", "Many real oxides, nitrides and halides trap a hole on one or two anions beside a cation's vacancy, and a functional without exact exchange tends to spread it. So such a vacancy's empty levels may lie much deeper in the gap, and nothing here shows that it is a shallow acceptor.", "The final run's finer k-points raised the vacancy's energy by 0.08 eV, which is included. A learned potential (PET-OMat) gave DFT its first guesses, and found no other low minimum by pushing the atoms around this vacancy. Three further starting structures for DFT, on one of the sites, had a new bond between two of the vacancy's anions. Those gave no clearly lower form. Also relaxed: Ca2, 0.49 eV higher (its largest move is O's 0.32 Å)."]}, "run_times": {"this_property": ["The learned potential PET-OMat, relaxations of a supercell with a vacancy (62 atoms, 2 defect positions): 28 s on 16 vCPUs (Intel Xeon).", "r²SCAN+rVV10 relaxation in a fixed cell, 7 runs (4 k-points): from 29 s (63 atoms, 5 steps) to 54 s (62 atoms, 9 steps) on 16 vCPUs (AMD EPYC), summing to 4.7 min.", "r²SCAN+rVV10 single point, 14 runs (62 atoms): from 17 s (4 k-points) to 46 s (4 k-points, spin-polarised) on 16 vCPUs (AMD EPYC), summing to 8.4 min.", "r²SCAN+rVV10 single point, 2 runs: 9 s (7 atoms, 144 k-points) and 52 s (62 atoms, 4 k-points) on 4 vCPUs (AMD EPYC).", "Together these used 3.7 vCPU-hours.", "Its runs, timed or not, include those on the perfect crystal, but not any shared ones behind its element's energy."]}}